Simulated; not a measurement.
{"formula": "GaPO3Se", "space_group": "P1", "property": "electronic permittivity and Born charges", "method": {"name": "HSE06 perturbation theory, with the ions held, on the structure from r²SCAN", "program": "dft", "known_error": "In our tests of HSE06 on 19 crystals without moments, the electronic permittivity was typically 2% from the measured one, and at worst 35% too low."}, "notes": ["The indices and the reflectance, at normal incidence, hold well below the gap and above the vibrations, and the polarisability is by Clausius and Mossotti's relation. A single permittivity is a mean over directions, and the single index and the reflectance follow from the mean electronic permittivity. The principal indices are listed lowest first, and the birefringence is their spread.", "Tensors have x along a and y in the plane of a and b, and a Born tensor is that of the atom at its site's listed position, with a row for each direction of the field. An element's sites are numbered in the structure's order.", "The structure's stability wasn't tested in HSE06.", "The remaining notes are on the crystal's structure and ground state.", "The gap in r²SCAN is typically 20 to 30% too narrow, by our tests."], "structure": {"cell": {"a": 4.867, "b": 5.015, "c": 5.562, "alpha": 112.66, "beta": 92.83, "gamma": 117.77}, "sites": [["Ga", "1a", 0, 0, 0], ["P", "1a", 0.7417, 0.4893, 0.2334], ["O", "1a", 0.4077, 0.2662, 0.2543], ["O", "1a", 0.7333, 0.7458, 0.1519], ["O", "1a", 0.8538, 0.2857, 0.0233], ["Se", "1a", 0.1256, 0.7389, 0.6113]], "relaxed_in": "r²SCAN", "starting_structure": "a calculated one from the Open Quantum Materials Database"}, "values": {"electronic_permittivity": 3.11, "refractive_index": 1.76, "principal_refractive_indices": [1.645, 1.717, 1.918], "birefringence": 0.273, "reflectance_below_the_gap": 0.076, "electronic_polarisability_Å3_per_formula_unit": 10.5, "electronic_permittivity_tensor": [[2.95, 0.02, 0.04], [0.02, 2.73, 0.13], [0.04, 0.13, 3.66]], "born_charges_e": [{"site": "Ga", "mean": 2.99, "tensor": [[2.86, -0.28, -0.01], [0.15, 2.82, 0.15], [-0.78, 0.17, 3.3]]}, {"site": "P", "mean": 3.58, "tensor": [[3.34, 0.58, -0.15], [-0.25, 3.3, 0.2], [1.36, 0.1, 4.1]]}, {"site": "O1", "mean": -1.96, "tensor": [[-2.38, -1.03, -0.4], [-0.9, -1.66, -0.41], [-0.92, -0.65, -1.82]]}, {"site": "O2", "mean": -1.92, "tensor": [[-1.25, 0.11, -0.03], [0.27, -2.72, 0.73], [-0.22, 0.98, -1.8]]}, {"site": "O3", "mean": -1.98, "tensor": [[-2.22, 0.62, 0.69], [0.72, -1.4, -0.62], [0.71, -0.56, -2.33]]}, {"site": "Se", "mean": -0.71, "tensor": [[-0.35, 0, -0.1], [0.01, -0.32, -0.04], [-0.14, -0.05, -1.45]]}]}, "ground_state": {"method": "r²SCAN", "program": "dft", "energy_above_hull_meV_per_atom": 87, "magnetic_order": "none"}, "run_times": {"this_property": ["HSE06 single point (6 atoms, 3×3×3 k-mesh): 11 s on 16 vCPUs (Intel Xeon).", "HSE06 DFPT permittivity and Born charges with their ground state (6 atoms, 3×3×3 k-mesh, further k-points of its own for the field's response): 29 s on 16 vCPUs (AMD EPYC).", "Together these used 11 vCPU-minutes."]}}